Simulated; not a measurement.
{"formula": "Ta4Nb5Pd", "space_group": "P4/mmm", "property": "electric field gradients and quadrupole couplings", "method": {"name": "r²SCAN", "program": "our DFT code", "known_error": "In our tests on 74 crystals, 83 quadrupole couplings of various elements lay typically 10% from the measured ones, and within 25% four times in five, though small ones can be far off."}, "notes": ["The gradients are for atoms at rest. Vzz is the tensor's principal value of largest size. A coupling is the size of eQVzz/h, for the isotope's tabulated quadrupole moment Q (Stone, IAEA, INDC(NDS)-0833, 2021). A site's number counts its element's sites in the structure's order.", "Spin–orbit coupling is left out, which can move the gradients at and beside Ta. In our tests it moved some heavy elements' by next to nothing, and Bi's in Bi₂Se₃ by over half.", "The gradient at Pd is what is left of large parts that cancel. In our repeats of gradients over 0.3 × 10²¹ V/m² that passed our other checks, our DFT code's and VASP's sizes differed by over a quarter at 3 of 36 sites of Pd and 12 of 55 of Pt."], "caution": "Some of these results are doubtful; see the notes after them.", "structure": {"cell": {"a": 3.301, "c": 16.28}, "sites": [["Ta", "2g", 0, 0, 0.1005], ["Ta", "2g", 0, 0, 0.304], ["Nb", "1c", 0.5, 0.5, 0], ["Nb", "2h", 0.5, 0.5, 0.2049], ["Nb", "2h", 0.5, 0.5, 0.4012], ["Pd", "1b", 0, 0, 0.5]], "relaxed_in": "r²SCAN", "starting_structure": "a calculated one from the Alexandria database"}, "values": {"sites": {"Ta1": {"Vzz_1e21_V_per_m2": -0.85, "asymmetry": 0.0, "isotope": "181Ta", "quadrupole_coupling_size_MHz": 65.2, "highest_NQR_line_MHz": 14.0}, "Ta2": {"Vzz_1e21_V_per_m2": 10.1, "asymmetry": 0.0, "isotope": "181Ta", "quadrupole_coupling_size_MHz": 774, "highest_NQR_line_MHz": 166}, "Nb1": {"Vzz_1e21_V_per_m2": 0.66, "asymmetry": 0.0, "Vzz_axis": "along c", "isotope": "93Nb", "quadrupole_coupling_size_MHz": 5.08, "highest_NQR_line_MHz": 0.847}, "Nb2": {"Vzz_1e21_V_per_m2": -1.05, "asymmetry": 0.0, "Vzz_axis": "along c", "isotope": "93Nb", "quadrupole_coupling_size_MHz": 8.13, "highest_NQR_line_MHz": 1.36}, "Nb3": {"Vzz_1e21_V_per_m2": 2.74, "asymmetry": 0.0, "Vzz_axis": "along c", "isotope": "93Nb", "quadrupole_coupling_size_MHz": 21.2, "highest_NQR_line_MHz": 3.53}, "Pd": {"Vzz_1e21_V_per_m2": -8.23, "asymmetry": 0.0, "isotope": "105Pd", "quadrupole_coupling_size_MHz": 131, "highest_NQR_line_MHz": 39.4}}}, "ground_state": {"method": "r²SCAN", "program": "our DFT code", "energy_above_hull_meV_per_atom": 53, "magnetic_order": "none"}, "notes_on_the_results": {"notes": ["At Nb1, a coarser mesh of k-points changes the gradient by 16%.", "By Löwdin's projections, Nb1's d orbitals hold 4.43 electrons, and dxy + dx²−y² − (dxz + dyz)/2 − dz² is +0.01, with z along the axis of Vzz; Nb2's d orbitals hold 4.41 electrons, and dxy + dx²−y² − (dxz + dyz)/2 − dz² is +0.04, with z along the axis of Vzz; Nb3's d orbitals hold 4.28 electrons, and dxy + dx²−y² − (dxz + dyz)/2 − dz² is −0.03, with z along the axis of Vzz. These counts move charge from anions to cations, so they compare only between sites with like neighbours, and to about 0.03 electron. A positive imbalance makes Vzz more positive, but uneven p orbitals, which aren't counted, often outweigh it.", "At Ta1, Ta2 and Pd, a coarser mesh of k-points may change the gradient by up to a quarter, or by 0.04 × 10²¹ V/m² where it is small."]}, "run_times": {"this_property": ["Our DFT code, r²SCAN single point with electric field gradients (10 atoms, 2,352 k-points): 16 s on 16 vCPUs (AMD EPYC).", "Our DFT code, r²SCAN single point with electric field gradients (10 atoms, 1,024 k-points): 34 s on 4 vCPUs (AMD EPYC).", "Our DFT code, r²SCAN single point (10 atoms, 484 k-points): 25 s on 4 vCPUs (AMD EPYC).", "Together these used 8.2 vCPU-minutes."]}}